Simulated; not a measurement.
{"formula": "Na3MnRh3S8", "space_group": "R-3m", "property": "magnetocrystalline anisotropy and orbital moments", "method": {"name": "r²SCAN with spin–orbit coupling, in the projected form, by second variation", "program": "dft", "known_error": "On insulators with first-row d³ or high-spin d⁵ ions in our tests, it missed the measured anisotropy by up to 0.35 meV per magnetic atom. On eight of those in the DFT code, second variation missed by up to 0.13 meV, which was half of that crystal's measured value, and gave the wrong sign for one with a tiny anisotropy. r²SCAN has no unique form for spins that can tilt. On 60 random magnets with small cells, in the DFT code but with older PAW data and coarser k-meshes, the spin–orbit part in its multicollinear form, which we trust less, differed from the projected form's by a median of 21%, and had the other sign for 6. In the projected form, second variation came within 10% of self-consistent runs for 56 of the 58 of those that had both."}, "notes": ["These values belong to the calculated collinear order, which may well not be the real one, and another order would have others.", "The anisotropy is for 0 K, and includes the dipolar energy. We haven't tested the orbital moments against measurements.", "An element's sites are numbered as they come in the structure.", "The remaining notes are on the crystal's structure and ground state.", "r²SCAN can choose the wrong magnetic order, or give one to a crystal that really has none."], "caution": "The crystal's structure or ground state is in some doubt; see the notes after the results.", "values": {"anisotropy_constant_MJ_per_m3": 0.014, "anisotropy_energy_meV_per_magnetic_atom": 0.024, "easy_axis": "[−0.32 −0.64 1]", "hard_axis": "[0.50 1 0.06]", "direction_is_clear_of_the_known_error": false, "orbital_moments_μB": {"spins along [−0.32 −0.64 1]": {"Mn": 0.001}, "spins along a": {"Mn": 0.005}}}, "structure": {"cell": {"a": 7.082, "c": 19.375}, "sites": [["Na", "9d", 0.5, 0, 0.5], ["Mn", "3a", 0, 0, 0], ["Rh", "9e", 0.5, 0, 0], ["S", "6c", 0, 0, 0.2702], ["S", "18h", 0.1656, 0.8344, 0.0638]], "relaxed_in": "r²SCAN", "starting_structure": "a calculated one from the Alexandria database"}, "ground_state": {"method": "r²SCAN", "program": "dft", "energy_above_hull_meV_per_atom": 13, "magnetic_order": "antiferromagnetic"}, "notes_on_the_results": {"notes": ["In the calculated order, spins are opposed in 2/3 of the Mn–Mn pairs at 7.08 Å and in 2/3 at 7.64 Å. The real crystal's pattern can be another.", "Spin–orbit coupling is added to the collinear state by second variation. In r²SCAN the spin moments within atomic spheres are Mn ±3.11, S2 ±0.05 μB. Without spin–orbit coupling, and on a rough k-mesh, the gap is about 0.9 eV.", "The easiest direction comes out as [−0.32 −0.64 1]. Spins along a cost 0.0237 meV per magnetic atom more, and along [0.50 1 0.06], the hardest, 0.0403. The barrier between the first two is K = 0.0135 MJ/m³, to within about 0.0002 from the k-points and their smearing. K is less than semilocal functionals usually miss by in an insulator, so which direction is easier isn't settled. The order has less symmetry than the crystal, and this is for the domain whose spins are reversed by the shortest step along [110] and kept by that along a.", "In meV per magnetic atom, the energy along a less that along [−0.32 −0.64 1] is made of +0.0234 from spin–orbit coupling in second variation and +0.0003 from the dipolar fields between the atoms (without a sample's shape). Half the change in each element's spin–orbit energy is Na −0.0001, Mn +0.0259, Rh +0.0014, S −0.0063. That splits what two elements cause together equally between them, and would add up to the first part if second order were exact.", "Orbital moments are means over a site's atoms, projected on orthogonalised (Löwdin) atomic orbitals, in second variation, and positive where parallel to the atom's spin.", "The dipolar part is summed over the spin density of the run without spin–orbit coupling. It leaves out each atom's field on itself, taking an atom to be all the points that lie nearest to it. With touching spheres as the atoms, it would be +0.0019 meV per magnetic atom, in place of +0.0003.", "In its projected form, r²SCAN sees the spin density only along the direction that is being tested, so a tilt of the spins away from that direction has no exchange field.", "The finest k-mesh has 288 points, with a smearing of 0.05 eV. The directions are compared by their free energies at that smearing. The PAW data and the cutoff, of 528 eV, are the defaults of the DFT code.", "The remaining notes are on the crystal's structure and ground state.", "A non-collinear magnetic order, of which none was calculated, is likely to be lower.", "Without a U, the gap in r²SCAN of a compound with moments on an open d shell can be several times too narrow."]}, "run_times": {"this_property": ["r²SCAN single point (30 atoms, 36 k-points, spin-polarised): 21 s on 8 vCPUs (Intel Xeon).", "NumPy and SciPy, dipolar sum over the spin density: 20 s on 8 vCPUs (Intel Xeon).", "r²SCAN single point with force-theorem magnetic anisotropy, continued from the converged state (30 atoms, 36 k-points, 288-point k-mesh for the non-self-consistent bands, spin-polarised): 4.6 min on 8 vCPUs (Intel Xeon).", "Together these used 42 vCPU-minutes."]}}